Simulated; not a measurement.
{"formula": "Sc6AsTe3Se2", "space_group": "C2/m", "property": "plasma frequency and Fermi velocity", "method": {"name": "r²SCAN", "program": "The DFT code and BoltzTraP2 26.3.1", "known_error": "In our tests on 28 metals, its plasma frequencies missed the measured ones by 13% in the median and were mostly too high, most of all in the magnets Fe and FeSn, at 1.7 and 2.6 times the measured."}, "notes": ["BoltzTraP2 interpolated the bands from 1720 irreducible k-points. The sums over the Fermi surface are at 300 K, without spin–orbit coupling. The plasma frequency is Drude's, unscreened. All electrons are taken to have one mean free path λ, which isn't calculated. Correlations that make electrons heavier are left out."], "structure": {"cell": {"a": 6.911, "b": 11.98, "c": 7.028, "beta": 109.08}, "sites": [["Sc", "4i", 0.2524, 0, 0.7864], ["Sc", "8j", 0.2323, 0.1619, 0.2121], ["As", "2a", 0, 0, 0], ["Te", "2d", 0, 0.5, 0.5], ["Te", "4h", 0, 0.169, 0.5], ["Se", "4g", 0, 0.3338, 0]], "relaxed_in": "r²SCAN", "starting_structure": "a calculated one from the Alexandria database"}, "values": {"plasma_frequency_eV": 2.77, "rms_fermi_velocity_1e5_m_per_s": 3.68, "resistivity_times_mean_free_path_1e-16_ohm_m2": 25.3, "lowest_plasma_frequency_eV": 1.85, "highest_plasma_frequency_eV": 3.14, "resistivity_times_mean_free_path_along_best_axis_1e-16_ohm_m2": 20.1, "resistivity_times_mean_free_path_along_worst_axis_1e-16_ohm_m2": 50.7}, "ground_state": {"method": "r²SCAN", "program": "dft", "energy_above_hull_meV_per_atom": 42, "magnetic_order": "none"}, "notes_on_the_results": {"notes": ["The plasma frequency is 3.14 eV along b, 3.12 at 6° from a and 1.85 at 6° from the normal to the ab plane, with a root mean square of 2.77. On their own k-mesh, these sums have 0.50 states per eV and atom at the Fermi level.", "The resistivity times λ is 20.1 × 10⁻¹⁶ Ω m² along b, 20.3 at 5° from a and 50.7 at 5° from the normal to the ab plane, with a harmonic mean of 25.3."]}, "run_times": {"this_property": ["r²SCAN single point with band energies, 7 runs (12 atoms, 192 k-points): from 19 s (bands at 94 k-points) to 83 s (bands at 1,720 k-points) on 16 vCPUs (Intel Xeon), summing to 5.2 min.", "BoltzTraP2, band interpolation and Boltzmann transport, 4 runs (12 atoms, 6 bands): from 3 s (94 irreducible k-points) to 14 s (1,720 irreducible k-points) on 4 vCPUs (AMD EPYC), summing to 26 s.", "Together these used 85 vCPU-minutes."]}}